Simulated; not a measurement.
{"formula": "BiTiS2", "space_group": "R-3m", "property": "optical response and colour of a metal", "method": {"name": "r²SCAN", "program": "dft", "known_error": "In our tests on 21 metals, its reflectance near 633 nm missed the measured one by 4 percentage points in the median, but by 19 to 28 in copper, TiN and AuAl₂, and in an earlier test by 38 in VN."}, "notes": ["The spectrum is that of independent particles, without local fields or spin–orbit coupling. The free electrons' damping isn't calculated, but taken as 0.1 eV. The transitions between bands are smeared by 0.1 eV, and their lifetimes, which would smooth peaks and dips, are left out.", "A reflectance is a flat surface's at normal incidence, and the colour is that of its mirror reflection in daylight. They and ε are means over polarisations. The film is free-standing and has that mean ε, and the sunlight is AM1.5G. The sphere is far smaller than the wavelength, and a value for a range is a mean over photon energy. The dip is the lowest clear local minimum from 390 to 750 nm, and its place is only rough.", "The lowest plasmon is taken as the first energy at which ε₁ rises through zero with an ε₂ under 2, or under 5 if that zero is sharp. The strongest peak of energy loss can lie far higher."], "structure": {"cell": {"a": 3.444, "c": 25.653}, "sites": [["Bi", "3a", 0, 0, 0], ["Ti", "3b", 0, 0, 0.5], ["S", "6c", 0, 0, 0.1112]], "relaxed_in": "r²SCAN", "starting_structure": "a calculated one from the Alexandria database"}, "values": {"unscreened_plasma_energy_of_free_electrons_eV": 5.35, "least_unscreened_plasma_energy_over_polarisations_eV": 4.13, "polarisation_of_plasmon_and_onset": "across c", "lowest_plasmon_eV": 7.51, "interband_onset_eV": null, "reflectance_percent": {"450 nm": 42, "550 nm": 42, "633 nm": 43, "650 nm": 44}, "permittivity_at_633_nm": {"ε1": -1.7, "ε2": 8.2}, "dip_in_reflectance": {"wavelength_nm": 560, "reflectance_percent": 42}, "interband_ε2": {"0.5 eV": 29, "0.75 eV": 38, "1 eV": 20, "1.25 eV": 10, "1.5 eV": 9.1, "2 eV": 7.9, "3 eV": 6.5, "5 eV": 6.7}, "plasmonic_quality_−ε1/ε2_at_633_nm": 0.21, "colour_CIELAB": {"L*": 72, "a*": -1, "b*": 0, "C*": 1}, "sunlight_absorbed_by_an_opaque_piece_percent": 42, "daylight_through_a_10_nm_film_percent": 45, "width_of_hyperbolic_range_eV": 0.0, "absorption_of_a_small_sphere_in_water_um2_per_um3": {"400 to 700 nm": 24, "700 to 1350 nm": 8.9}, "mean_interband_ε2_from_800_to_2500_nm": 20}, "ground_state": {"method": "r²SCAN", "program": "dft", "energy_above_hull_meV_per_atom": 35, "magnetic_order": "none"}, "notes_on_the_results": {"notes": ["The free electrons' plasma energy is 5.35 eV (5.9 across c and 4.1 along c). The plasmon is given for light polarised across c, where the crystal conducts best. That polarisation's ε₁ first rises through zero at 3.41 eV, but with an ε₂ of 6.7 that is too damped to count as a plasmon. The lowest zero that is sharp, or has little loss, is the plasmon at 7.51 eV. By axis, the lowest plasmons are: 7.51 eV (a zero at 3.41 eV is too damped) across c and none under 8 eV (a zero at 1.68 eV is too damped) along c.", "Up to 8 eV, the mean ε₂ of the transitions between bands has local peaks of 10 at 2.5 eV and 11 at 4.2 eV. For light polarised across c, the ε₂ of the transitions between bands is already over 1 at 0.3 eV, the lowest energy that is looked at, so no onset is given. A clear window, in which it stays under 1 just above the plasmon, is looked for only where the plasmon lies under 5 eV.", "At 633 nm, by axis, ε is −4.5 + 10i across c and 4.0 + 4.4i along c. Depending on the polarisation, it reflects 54% across c and 22% along c, a contrast of 32 points.", "The absorption of a small sphere of it in water has no strong, clear peak between 0.5 and 5 eV, but rises to 75 μm² per μm³ by 5 eV. The sphere's plasmon needs ε₁ near −3.5 and a small ε₂.", "From 1.69 eV to 3.40 eV, ε₁ is negative for one polarisation and positive for another, and that is the widest of several such stretches. But to count as hyperbolic it has to be larger in size than ε₂ in both, and no such range is 0.05 eV wide. Within that stretch it comes nearest at 1.86 eV, where ε is −5.8 + 9.4i across c and 2.7 + 4.5i along c."]}, "run_times": {"this_property": ["r²SCAN single point with independent-particle optics (4 atoms, 784 k-points, 51 bands, k·p interpolation between the k-points): 44 s on 4 vCPUs (AMD EPYC)."]}}